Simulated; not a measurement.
{"formula": "Ba2Sb2S5", "space_group": "Ima2", "property": "refractive index and optical absorption", "method": {"name": "r²SCAN+rVV10 by independent particles, moved to HSE06's gap, without excitons, local fields, phonons or spin–orbit coupling", "program": "dft", "known_error": "In our tests on 54 crystals with direct gaps over 1.2 eV, it missed the refractive index measured below the gap by 3% on average, while Abbe numbers were about a quarter too high, and absorption near the edge was often only half the measured."}, "notes": ["Local fields, which are strong in a molecule or a molecular ion, would lower the index most along its bonds, and can halve the birefringence. If p, d or f levels of Sb form a band edge, spin–orbit coupling mixes them, which can shrink the spread between polarisations.", "The onsets share the error of HSE06's gap. In our tests on 150 semiconductors to which it gave 1 to 4 eV, HSE06 missed the measured gap by 0.3 eV on average, and was up to about 1 eV too narrow in ionic ones.", "The remaining notes are on the crystal's structure and ground state.", "Without spin–orbit coupling, a narrow gap in r²SCAN+rVV10 of a compound of Sb, Te, Hg or Tl can be too wide as well as too narrow.", "With spin–orbit coupling a gap in r²SCAN+rVV10 is usually too narrow, so it needn't be nearer the real one than the gap without."], "caution": "Some of these results are doubtful; see the notes after them.", "structure": {"cell": {"a": 18.1, "b": 7.8, "c": 7.593}, "sites": [["Ba", "8c", 0.1098, 0.0139, 0], ["Sb", "4a", 0, 0, 0.4924], ["Sb", "4b", 0.25, 0.5124, 0.0779], ["S", "4b", 0.25, 0.7024, 0.4647], ["S", "8c", 0.0198, 0.7242, 0.2134], ["S", "8c", 0.1468, 0.1036, 0.4045]], "relaxed_in": "r²SCAN+rVV10", "starting_structure": "a calculated one from the Alexandria database"}, "values": {"refractive_index_at_long_wavelengths": 2.74, "electronic_permittivity": 7.51, "refractive_index_at_589_nm": 3.28, "refractive_index_at_589_nm_by_polarisation": {"along a": 3.41, "along b": 3.18, "along c": 3.24}, "birefringence_at_long_wavelengths": 0.13, "birefringence_at_589_nm": 0.235, "abbe_number": null, "onset_of_direct_absorption_at_1_per_μm_eV": 1.59, "onset_above_band_gap_eV": 0.15, "onset_of_direct_absorption_at_10_per_μm_eV": 2.15, "direct_absorption_at_589_nm_per_μm": 9.2, "efficiency_of_an_ideal_solar_cell_0.5_μm_thick_by_direct_absorption_percent": 27.5}, "ground_state": {"method": "r²SCAN+rVV10", "program": "dft", "energy_above_hull_meV_per_atom": 104, "magnetic_order": "none"}, "notes_on_the_results": {"notes": ["Every transition is moved up by 0.33 eV, which makes the least direct gap 1.51 eV, as in HSE06. The band gap in HSE06 is 1.45 eV, and without phonons nothing is absorbed between the two.", "The transition across r²SCAN+rVV10's least direct gap, at Γ, is allowed: its Kane energy 2|p|²/m is 1.83 eV, as a mean over polarisations (5.5 along a, 0.00 along b and 0.00 along c). Another strong transition lies only 0.07 eV higher, and isn't counted.", "Some polarisation reaches 1 per μm at 1.54 eV, and at 1.71 eV all of them do, a spread of 0.17 eV. By axis, it is first reached at 1.54 eV along a, 1.59 eV along b and 1.71 eV along c.", "Up to 9 eV, the mean ε₂, smoothed by 0.1 eV, has peaks of 7.2 at 2.6 eV, 8.0 at 4.4 eV and 7.5 at 6.5 eV.", "Light of 589 nm lies above the direct gap, so the index there is the real part of a complex one, which we haven't tested and which can change fast with the wavelength. The mean index rises by 0.1075 from 656 to 486 nm, for an Abbe number of 21.2, which doesn't count, since the crystal absorbs at or near those wavelengths.", "Sunlight (AM1.5G) offers 30.9 mA/cm² above the band gap of 1.45 eV, of which a film 500 nm thick on a mirror, with no reflection at its front, absorbs 26.0 by direct transitions. With only the radiative loss of a perfect absorber with that gap, a film's efficiency would be 27.5%.", "Spin–orbit coupling, which is left out, narrows the least direct gap by 0.23 eV, and may move the onsets by as much. The absorption at 589 nm could then be much stronger."]}, "run_times": {"this_property": ["HSE06 single point with band energies (18 atoms, 32 k-points, bands at 5 k-points): 36 s on 32 vCPUs (AMD EPYC).", "r²SCAN+rVV10 single point with independent-particle optics (18 atoms, 32 k-points, 194 bands, k·p interpolation between the k-points): 1.9 min on 4 vCPUs (AMD EPYC).", "r²SCAN+rVV10 single point with independent-particle optics (18 atoms, 32 k-points, 1 k-point for the optics, 49 empty bands): 73 s on 4 vCPUs (AMD EPYC).", "Together these used 32 vCPU-minutes."]}}